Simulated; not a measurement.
{"formula": "In2SbAs", "space_group": "P-4m2", "property": "core-level binding energy in X-ray photoemission", "of": {"line": "Sb 3d5/2"}, "method": {"name": "HSE06 without the valence electrons' spin–orbit coupling, with a core electron taken out of one atom in a supercell of 32 atoms, and the valence electrons relaxed (ΔSCF)", "program": "The DFT code for the core holes in HSE06, with its own PAW data, and the DFT code for the rest", "known_error": "In our tests without moments, this calculation in HSE06 put 15 measured lines of elements past Ti too low by 0.4 to 2.8 eV, so only differences between one element's crystals should be set against measurements. None of those tests took the electron out of a crystal that is treated as having no gap, as is done here."}, "notes": ["The energies are the calculation's own, with no measured line to set their scale. In the supercell, the DFT code's search for a lower state of the electrons was off. Satellites, vibrations and surfaces are left out."], "caution": "The crystal's structure or ground state is in some doubt; see the notes after the results.", "values": {"binding_energy_from_the_fermi_level_eV": 524.63, "counted_from": "the Fermi level"}, "structure": {"cell": {"a": 4.456, "c": 6.309}, "sites": [["In", "2g", 0, 0.5, 0.2669], ["Sb", "1a", 0, 0, 0], ["As", "1c", 0.5, 0.5, 0.5]], "relaxed_in": "r²SCAN+rVV10", "starting_structure": "an ordered model of a disordered alloy, made by putting other elements into a structure from the Materials Project or the Crystallography Open Database and relaxing it with the learned potential PET-OMat"}, "ground_state": {"method": "r²SCAN+rVV10", "program": "dft", "energy_above_hull_meV_per_atom": 23, "magnetic_order": "none"}, "notes_on_the_results": {"notes": ["The same calculation in plain r²SCAN gives 527.29 eV. Part of that difference is the core's own, and alike in all of the element's crystals.", "In rigid bands the hole's electron would lie 1.12 eV above the Fermi level on average, so it was taken out of the supercell. The charged supercell's potential is aligned by the far atoms, with no other correction for its images. The crystal may not screen that charge fully, which would leave the energy a little too low. We haven't tested the supercell's size in HSE06. In HSE06 its levels on this calculation's k-points leave a gap of 0.1 eV. The Fermi level's place within it is set by the smearing, so an energy that is counted from it is uncertain by up to that much.", "With the hole, the DFT code held the valence electrons' net moment at zero.", "The DFT code warns that the energy may depend on the supercell's size.", "The remaining notes are on the crystal's structure and ground state.", "Another structure of this formula, one from Alexandria in space group I-42d, lies 13 meV per atom below the crystal.", "The ground state's bands, in r²SCAN+rVV10, touch or overlap only slightly, and that functional can close a real gap."]}, "run_times": {"this_property": ["HSE06 single point (4 atoms, 216 k-points): 28 s on 16 vCPUs (AMD EPYC).", "r²SCAN+rVV10 single point (4 atoms, 216 k-points): 12 s on 4 vCPUs (Intel Xeon).", "r²SCAN single point (4 atoms, 216 k-points): 13 s on 4 vCPUs (Intel Xeon).", "HSE06 ΔSCF core-level binding energy from a ground state and a spin-polarised core-hole run (32 atoms, 3×3×3 k-mesh): 7.1 min on 16 vCPUs (Intel Xeon).", "r²SCAN ΔSCF core-level binding energy from a ground state and a spin-polarised core-hole run (32 atoms, 3×3×3 k-mesh): 3.0 min on 16 vCPUs (Intel Xeon).", "Together these used 2.8 vCPU-hours."]}}